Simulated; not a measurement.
{"series": "Ions by the loss of X from Cu(N2)X, in the gas", "what_changes": "the ligand X", "about": "These values are gathered from the members' own records, and the series may have further members that aren't given here. A pair of members is compared in the methods that have both. The methods disagree on it if two put it in opposite orders, each by more than any stated margin, and it's otherwise too close to tell if one is within that margin. Signs are counted likewise. A percentage is null where the mean size is within the margin. Agreement between methods doesn't show that they're right.", "quantities": [{"quantity": "the threshold at 0 K of dissociative attachment, with the electron on what is lost, in eV", "methods_and_checks": ["A threshold is the least energy that an electron has to bring for the parts at rest, with no barrier or resonance calculated, and a negative one means that the step gives out energy. Single points in PySCF, in a triple-zeta basis with diffuse functions (quadruple zeta for CCSD(T)), on ωB97X-D3(BJ) structures, with a shared spin–orbit shift and, unless the value is vertical, zero-point energy. A member may never have been made. Each ion has the lowest form that any start reached. Other isomers weren't searched for, and may lie lower. Thresholds of attachment aren't checked against measurements."], "members": [{"member": "e⁻ + CuCp(N2) → Cu(N2) + Cp⁻ (X = Cp)", "note": "Cu(N2) has its N2 only loosely held, 3.3 Å from Cu at the nearest, with no true bond. ωB97M-V is 0.52 eV from CCSD(T) for this value, so the main value is unsure.", "ωB97M-V": 1.53, "PBE0-D3(BJ)": 1.57, "r²SCAN-D4": 2.12, "B2GP-PLYP-D3(BJ)": 1.73, "CCSD(T)": 2.05}, {"member": "e⁻ + CuCl(N2) → Cu(N2) + Cl⁻ (X = Cl)", "note": "Cu(N2) has its N2 only loosely held, 3.3 Å from Cu at the nearest, with no true bond.", "ωB97M-V": 1.16, "PBE0-D3(BJ)": 1.19, "r²SCAN-D4": 1.63, "B2GP-PLYP-D3(BJ)": 1.29, "CCSD(T)": 1.41}, {"member": "e⁻ + Cu(acac)(N2) → Cu(N2) + acac⁻ (X = acac, acetylacetonato)", "note": "Cu(N2) has its N2 only loosely held, 3.3 Å from Cu at the nearest, with no true bond.", "ωB97M-V": 1.34, "PBE0-D3(BJ)": 1.36, "r²SCAN-D4": 1.9, "B2GP-PLYP-D3(BJ)": 1.55}, {"member": "e⁻ + Cu(nacnac)(N2) → Cu(N2) + nacnac⁻ (X = nacnac, N,N'-dimethyl-2,4-pentanediiminato)", "note": "Cu(N2) has its N2 only loosely held, 3.3 Å from Cu at the nearest, with no true bond.", "ωB97M-V": 2.26, "PBE0-D3(BJ)": 2.36, "r²SCAN-D4": 2.93, "B2GP-PLYP-D3(BJ)": 2.62}], "agreement": {"margin": 0.05, "all methods": {"on_each_member's_sign": {"agree": 4, "disagree": 0}, "on_each_pair's_order": {"agree": 6, "disagree": 0}}, "PBE0-D3(BJ) against ωB97M-V": {"on_each_member's_sign": {"agree": 4, "disagree": 0}, "on_each_pair's_order": {"agree": 6, "disagree": 0}, "mean_difference": 0.0475, "mean_absolute_difference_as_percent_of_the_mean_size": 3.0, "mean_absolute_difference_in_changes_between_members_as_percent_of_their_mean_size": 7.2}, "r²SCAN-D4 against ωB97M-V": {"on_each_member's_sign": {"agree": 4, "disagree": 0}, "on_each_pair's_order": {"agree": 6, "disagree": 0}, "mean_difference": 0.573, "mean_absolute_difference_as_percent_of_the_mean_size": 36.4, "mean_absolute_difference_in_changes_between_members_as_percent_of_their_mean_size": 18.1}, "B2GP-PLYP-D3(BJ) against ωB97M-V": {"on_each_member's_sign": {"agree": 4, "disagree": 0}, "on_each_pair's_order": {"agree": 6, "disagree": 0}, "mean_difference": 0.225, "mean_absolute_difference_as_percent_of_the_mean_size": 14.3, "mean_absolute_difference_in_changes_between_members_as_percent_of_their_mean_size": 20.1}, "CCSD(T) against ωB97M-V": {"on_each_member's_sign": {"agree": 2, "disagree": 0}, "on_each_pair's_order": {"agree": 1, "disagree": 0}, "mean_difference": 0.385, "mean_absolute_difference_as_percent_of_the_mean_size": 28.6, "mean_absolute_difference_in_changes_between_members_as_percent_of_their_mean_size": 73.0}}}, {"quantity": "the threshold at 0 K of dissociative ionisation, in eV", "methods_and_checks": ["A threshold is the least energy that an electron has to bring for the parts at rest, with no barrier or resonance calculated, and a negative one means that the step gives out energy. Single points in PySCF, in a triple-zeta basis with diffuse functions (quadruple zeta for CCSD(T)), on ωB97X-D3(BJ) structures, with a shared spin–orbit shift and, unless the value is vertical, zero-point energy. A member may never have been made. Each ion has the lowest form that any start reached. Other isomers weren't searched for, and may lie lower. The check that follows covers only the members that are marked as within it. On 16 measured thresholds of dissociative ionisation (of halomethanes, three hydrides and three carbonyls), ωB97M-V is off by a mean of 0.25 eV (2.1%), which passes the limit of 3% that was set beforehand, as do its trends."], "members": [{"member": "e⁻ + CuCp(N2) → Cu(N2)⁺ (rearranged) + Cp + 2 e⁻ (X = Cp)", "note": "Cu(N2)⁺ has 1 new Cu–N contact at a bonding distance (1.96 Å). So this value isn't comparable with an intact ion's. ωB97M-V is 0.49 eV from CCSD(T) for this value, so the main value is unsure. CCSD(T) is unsure, since its triples move it by 0.68 eV for this value.", "ωB97M-V": 10.0, "PBE0-D3(BJ)": 10.19, "r²SCAN-D4": 10.74, "B2GP-PLYP-D3(BJ)": 10.33, "CCSD(T)": 10.49}, {"member": "e⁻ + CuCl(N2) → Cu(N2)⁺ (rearranged) + Cl + 2 e⁻ (X = Cl)", "note": "Cu(N2)⁺ has 1 new Cu–N contact at a bonding distance (1.96 Å). So this value isn't comparable with an intact ion's.", "ωB97M-V": 11.43, "PBE0-D3(BJ)": 11.6, "r²SCAN-D4": 12.13, "B2GP-PLYP-D3(BJ)": 11.57, "CCSD(T)": 11.56}, {"member": "e⁻ + Cu(acac)(N2) → Cu(N2)⁺ (rearranged) + acac + 2 e⁻ (X = acac, acetylacetonato)", "note": "Cu(N2)⁺ has 1 new Cu–N contact at a bonding distance (1.96 Å). So this value isn't comparable with an intact ion's.", "ωB97M-V": 10.74, "PBE0-D3(BJ)": 10.94, "r²SCAN-D4": 11.54, "B2GP-PLYP-D3(BJ)": 11.12}, {"member": "e⁻ + Cu(nacnac)(N2) → Cu(N2)⁺ (rearranged) + nacnac + 2 e⁻ (X = nacnac, N,N'-dimethyl-2,4-pentanediiminato)", "note": "Cu(N2)⁺ has 1 new Cu–N contact at a bonding distance (1.96 Å). So this value isn't comparable with an intact ion's. In the reference determinant of B2GP-PLYP-D3(BJ), nacnac is a mixture of spins (⟨S²⟩ is 0.94, against 0.75 for a pure doublet), which makes B2GP-PLYP-D3(BJ) less sure.", "ωB97M-V": 10.65, "PBE0-D3(BJ)": 10.9, "r²SCAN-D4": 11.52, "B2GP-PLYP-D3(BJ)": 11.24}], "agreement": {"margin": 0.05, "all methods": {"on_each_member's_sign": {"agree": 4, "disagree": 0}, "on_each_pair's_order": {"agree": 5, "disagree": 1}}, "PBE0-D3(BJ) against ωB97M-V": {"on_each_member's_sign": {"agree": 4, "disagree": 0}, "on_each_pair's_order": {"agree": 5, "disagree": 0, "too_close_to_tell": 1}, "mean_difference": 0.202, "mean_absolute_difference_as_percent_of_the_mean_size": 1.9, "mean_absolute_difference_in_changes_between_members_as_percent_of_their_mean_size": 5.7}, "r²SCAN-D4 against ωB97M-V": {"on_each_member's_sign": {"agree": 4, "disagree": 0}, "on_each_pair's_order": {"agree": 5, "disagree": 0, "too_close_to_tell": 1}, "mean_difference": 0.777, "mean_absolute_difference_as_percent_of_the_mean_size": 7.3, "mean_absolute_difference_in_changes_between_members_as_percent_of_their_mean_size": 13.0}, "B2GP-PLYP-D3(BJ) against ωB97M-V": {"on_each_member's_sign": {"agree": 4, "disagree": 0}, "on_each_pair's_order": {"agree": 5, "disagree": 1}, "mean_difference": 0.36, "mean_absolute_difference_as_percent_of_the_mean_size": 3.4, "mean_absolute_difference_in_changes_between_members_as_percent_of_their_mean_size": 32.0}, "CCSD(T) against ωB97M-V": {"on_each_member's_sign": {"agree": 2, "disagree": 0}, "on_each_pair's_order": {"agree": 1, "disagree": 0}, "mean_difference": 0.31, "mean_absolute_difference_as_percent_of_the_mean_size": 2.9, "mean_absolute_difference_in_changes_between_members_as_percent_of_their_mean_size": 25.2}}}, {"quantity": "the threshold at 0 K of dissociative attachment, with the electron on what remains, in eV", "methods_and_checks": ["A threshold is the least energy that an electron has to bring for the parts at rest, with no barrier or resonance calculated, and a negative one means that the step gives out energy. Single points in PySCF, in a triple-zeta basis with diffuse functions (quadruple zeta for CCSD(T)), on ωB97X-D3(BJ) structures, with a shared spin–orbit shift and, unless the value is vertical, zero-point energy. A member may never have been made. Each ion has the lowest form that any start reached. Other isomers weren't searched for, and may lie lower. Thresholds of attachment aren't checked against measurements."], "members": [{"member": "e⁻ + CuCp(N2) → Cu(N2)⁻ + Cp (X = Cp)", "note": "ωB97M-V is 0.43 eV from CCSD(T) for this value, so the main value is unsure.", "ωB97M-V": 2.18, "PBE0-D3(BJ)": 2.2, "r²SCAN-D4": 2.55, "B2GP-PLYP-D3(BJ)": 2.49, "CCSD(T)": 2.61}, {"member": "e⁻ + CuCl(N2) → Cu(N2)⁻ + Cl (X = Cl)", "ωB97M-V": 3.62, "PBE0-D3(BJ)": 3.61, "r²SCAN-D4": 3.94, "B2GP-PLYP-D3(BJ)": 3.73, "CCSD(T)": 3.68}, {"member": "e⁻ + Cu(acac)(N2) → Cu(N2)⁻ + acac (X = acac, acetylacetonato)", "ωB97M-V": 2.93, "PBE0-D3(BJ)": 2.94, "r²SCAN-D4": 3.36, "B2GP-PLYP-D3(BJ)": 3.28}, {"member": "e⁻ + Cu(nacnac)(N2) → Cu(N2)⁻ + nacnac (X = nacnac, N,N'-dimethyl-2,4-pentanediiminato)", "note": "In the reference determinant of B2GP-PLYP-D3(BJ), nacnac is a mixture of spins (⟨S²⟩ is 0.94, against 0.75 for a pure doublet), which makes B2GP-PLYP-D3(BJ) less sure.", "ωB97M-V": 2.83, "PBE0-D3(BJ)": 2.91, "r²SCAN-D4": 3.34, "B2GP-PLYP-D3(BJ)": 3.4}], "agreement": {"margin": 0.05, "all methods": {"on_each_member's_sign": {"agree": 4, "disagree": 0}, "on_each_pair's_order": {"agree": 5, "disagree": 1}}, "PBE0-D3(BJ) against ωB97M-V": {"on_each_member's_sign": {"agree": 4, "disagree": 0}, "on_each_pair's_order": {"agree": 5, "disagree": 0, "too_close_to_tell": 1}, "mean_difference": 0.025, "mean_absolute_difference_as_percent_of_the_mean_size": 1.0, "mean_absolute_difference_in_changes_between_members_as_percent_of_their_mean_size": 6.3}, "r²SCAN-D4 against ωB97M-V": {"on_each_member's_sign": {"agree": 4, "disagree": 0}, "on_each_pair's_order": {"agree": 5, "disagree": 0, "too_close_to_tell": 1}, "mean_difference": 0.407, "mean_absolute_difference_as_percent_of_the_mean_size": 14.1, "mean_absolute_difference_in_changes_between_members_as_percent_of_their_mean_size": 14.3}, "B2GP-PLYP-D3(BJ) against ωB97M-V": {"on_each_member's_sign": {"agree": 4, "disagree": 0}, "on_each_pair's_order": {"agree": 5, "disagree": 1}, "mean_difference": 0.335, "mean_absolute_difference_as_percent_of_the_mean_size": 11.6, "mean_absolute_difference_in_changes_between_members_as_percent_of_their_mean_size": 32.1}, "CCSD(T) against ωB97M-V": {"on_each_member's_sign": {"agree": 2, "disagree": 0}, "on_each_pair's_order": {"agree": 1, "disagree": 0}, "mean_difference": 0.245, "mean_absolute_difference_as_percent_of_the_mean_size": 8.4, "mean_absolute_difference_in_changes_between_members_as_percent_of_their_mean_size": 25.7}}}]}